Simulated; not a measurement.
{"material": "InBi on ZnO(000-1)", "family": "contacts to zinc oxide and gallium oxide", "design": {"semiconductor": "ZnO", "face": "(000-1)", "contact": "InBi"}, "name": "InBi on ZnO(000-1)", "semiconductor": "ZnO", "semiconductor_face": "(000-1)", "contact": "InBi", "contact_structure": "relaxed from COD 9008957", "contact_space_group": "P4/nmm", "spin": "none, so any magnetic order is left out", "terminating_element": null, "segregated_element": null, "method": "Periodic cells of alternating semiconductor and contact, each with two interfaces and its own orientation of the contact, which takes the strain. The learned potential PET-MAD chose each cell's endings and arrangement. Our DFT code then relaxed all but the semiconductor's middle in r²SCAN (PAW, 480 eV). A barrier joins r²SCAN's Fermi level to the bulk's HSE06 band edges through the electrostatic potential in that middle, with spin–orbit coupling in the valence edge. It is the named face's, and the interface energy is the mean of that face's and the opposite one's. The interface energy is against the bulk semiconductor and the strained contact, whose strain energy is the learned potential's, at the chemical potentials given, which are in the middle of any range that is left free, and against the pure element for any added atoms. That with no reservoir has each cell at the potentials that favour it least, of those that the two crystals allow. A relaxation has settled once its forces are under 0.12 eV/Å and the next step promises under 0.03 eV, or once they are under 0.35 eV/Å and two steps have gained under 0.03 eV.", "check_against_measurements": {"summary": "This method failed its comparison with measurements on such contacts. Against published electron barriers of 28 contacts on ZnO and β-Ga₂O₃, it was 0.57 eV off (root mean square), and 0.28 eV too low on average. The difference between two contacts was 0.75 eV off, which is worse than the 0.25 eV of predicting none, as it makes barriers vary with the metal far more than measured ones do. Compounds and interface energies are unchecked. That comparison came before the search was made to favour stoichiometric faces, and a rerun of most of its cases was still worse than predicting none. The calculated gaps of ZnO and β-Ga₂O₃ are only 2.50 and 4.19 eV, against a measured 3.35 (as quoted in Allen's thesis, University of Canterbury, 2008) and 4.88 (as quoted by Mock et al., Physical Review B 96, 245205, 2017), so hole barriers are probably too low. So these values are this method's, and aren't known to be a real contact's.", "properties": {}}, "notes": ["on this polar face the barrier is rough, as the potential's slope in the semiconductor's middle is followed in a straight line to the face", "every interface is clean and at 0 K; the search lets the outer 3 to 4 Å of each crystal mix, which for a reactive metal can take up most or all of the contact, as that may be only 11 Å thick", "the search is short and can miss the lowest arrangement, and the barriers have no image lowering or band bending", "the k-mesh is shifted to leave out the zone's centre, so states at a band's very edge aren't sampled; a negative barrier means that the Fermi level lies in the band, and its size is rough", "VASP supplied the band edges' small steps from the k-mesh to the true extrema, and the spin–orbit shift", "in choosing the cells, any more or less O than a stoichiometric face has was priced at whichever end of the semiconductor's range of chemical potentials favours it least", "the search could add or remove outer atoms, so the element that meets the contact needn't be the one that usually ends this face"], "caution": "Some of these results are doubtful; see the notes after them.", "electron_barrier_eV": 0.46, "hole_barrier_eV": 2.04, "hse06_band_gap_eV": 2.5, "interface_energy_J_per_m2": 0.74, "interface_energy_with_no_reservoir_J_per_m2": 0.93, "values_are": "means over the cells", "cells_without_a_result": 0, "barrier_standard_error_eV": 0.19, "barrier_standard_error_is": "from the 0.27 eV by which such a contact's cells usually scatter", "chemical_potentials_against_the_elements_eV": {"Zn": -1.64, "O": -1.64, "In": -0.03, "Bi": -0.03}, "cells": [{"contact_face": "(100)", "contact_strains_percent": [5.0, -0.1], "area_angstrom2": 54.5, "formula": "Bi10In14O54Zn54", "electron_barrier_eV": 0.3, "hole_barrier_eV": 2.2, "interface_energy_J_per_m2": 0.85, "rough_electron_barrier_at_the_opposite_face_eV": -0.31, "k_mesh": [6, 4, 1], "largest_force_eV_per_angstrom": 0.089, "relaxation_settled": true, "thickest_mixed_layer_angstrom": 0.0, "contact_atoms": 24, "contact_atoms_over_3.6_angstrom_from_the_semiconductors": 14, "structure_from_the_learned_potential": {"lattice_angstrom": [[4.858, 2.805, 0.0], [-4.858, 8.415, 0.0], [-0.158, -0.991, 37.714]], "species": ["Bi", "Bi", "In", "In", "In", "Bi", "In", "Bi", "In", "Zn", "Zn", "O", "Zn", "O", "O", "O", "O", "O", "Zn", "Zn", "Zn", "Zn", "Zn", "Zn", "O", "O", "Zn", "O", "Zn", "O", "O", "O", "Zn", "Zn", "Zn", "Zn", "Zn", "Zn", "Zn", "O", "O", "O", "O", "O", "O", "Zn", "Zn", "Zn", "Zn", "Zn", "Zn", "O", "O", "O", "O", "O", "O", "Zn", "Zn", "Zn", "Zn", "Zn", "Zn", "O", "O", "O", "O", "O", "O", "Zn", "Zn", "Zn", "Zn", "Zn", "Zn", "O", "O", "O", "O", "O", "O", "Zn", "Zn", "Zn", "Zn", "Zn", "Zn", "O", "O", "O", "O", "O", "O", "Zn", "Zn", "Zn", "Zn", "Zn", "Zn", "O", "O", "O", "O", "O", "O", "Zn", "Zn", "Zn", "Zn", "Zn", "Zn", "O", "O", "O", "O", "O", "O", "In", "In", "In", "In", "In", "Bi", "Bi", "Bi", "Bi", "In", "In", "In", "In", "Bi", "Bi"], "cartesian_positions_angstrom": [[-3.551, 7.29, -16.246], [-1.201, 3.162, -16.378], [1.55, 1.923, -16.155], [-0.621, 6.113, -16.095], [-1.902, 8.181, -13.85], [0.723, 6.73, -13.332], [-0.953, 2.863, -13.446], [2.607, 2.785, -13.415], [0.509, 9.836, -13.105], [0.029, 5.65, -10.856], [1.642, 2.834, -10.808], [-0.041, 9.327, -10.072], [-1.559, 2.849, -10.774], [0.064, 3.807, -10.15], [1.672, 6.537, -10.089], [3.258, 3.787, -10.102], [-1.641, 6.503, -10.143], [1.581, 0.964, -10.119], [1.587, 8.383, -10.706], [-0.029, 11.222, -10.687], [-1.676, 8.389, -10.534], [0.021, 3.765, -8.144], [1.638, 6.537, -8.094], [3.24, 3.765, -8.101], [1.622, 8.413, -7.512], [-0.006, 11.226, -7.514], [-1.614, 6.519, -8.106], [-1.639, 8.405, -7.541], [1.6, 0.961, -8.087], [-1.586, 2.826, -7.517], [1.627, 2.824, -7.518], [0.01, 5.622, -7.515], [-0.001, 9.35, -8.047], [-3.236, 5.608, -5.509], [-1.625, 8.412, -5.524], [-1.609, 2.813, -5.519], [0.004, 5.611, -5.516], [-0.002, 0.005, -5.508], [1.62, 2.814, -5.517], [-0.005, 9.349, -4.928], [1.622, 0.941, -4.925], [1.625, 6.545, -4.92], [-1.617, 6.548, -4.922], [3.24, 3.748, -4.92], [0.005, 3.747, -4.915], [0.0, 9.35, -2.929], [1.619, 0.935, -2.929], [1.619, 6.545, -2.929], [-1.619, 6.545, -2.929], [3.239, 3.74, -2.929], [0.0, 3.74, -2.929], [-3.239, 5.61, -2.296], [-1.619, 8.415, -2.296], [-1.619, 2.805, -2.296], [0.0, 5.61, -2.296], [0.0, 0.0, -2.296], [1.619, 2.805, -2.296], [-3.239, 5.61, -0.316], [-1.619, 8.415, -0.316], [-1.619, 2.805, -0.316], [0.0, 5.61, -0.316], [0.0, 0.0, -0.316], [1.619, 2.805, -0.316], [0.0, 9.35, 0.316], [1.619, 0.935, 0.316], [1.619, 6.545, 0.316], [-1.619, 6.545, 0.316], [3.239, 3.74, 0.316], [0.0, 3.74, 0.316], [0.0, 9.35, 2.296], [1.619, 0.935, 2.296], [1.619, 6.545, 2.296], [-1.619, 6.545, 2.296], [3.239, 3.74, 2.296], [0.0, 3.74, 2.296], [-3.239, 5.61, 2.929], [-1.619, 8.415, 2.929], [-1.619, 2.805, 2.929], [0.0, 5.61, 2.929], [0.0, 0.0, 2.929], [1.619, 2.805, 2.929], [-3.241, 5.606, 4.904], [-1.623, 8.411, 4.902], [-1.621, 2.8, 4.904], [-0.001, 5.606, 4.901], [-0.002, -0.004, 4.898], [1.618, 2.799, 4.902], [-0.004, 9.349, 5.54], [1.614, 0.93, 5.546], [1.618, 6.541, 5.537], [-1.62, 6.544, 5.536], [3.238, 3.733, 5.54], [0.001, 3.736, 5.536], [-1.612, 6.535, 7.505], [0.001, 3.741, 7.505], [-0.005, 9.349, 7.506], [3.241, 3.726, 7.507], [-3.255, 9.334, 7.511], [1.615, 6.535, 7.509], [-3.242, 5.614, 8.125], [-1.612, 2.791, 8.125], [-0.004, 5.602, 8.155], [-1.625, 8.412, 8.15], [1.619, 2.792, 8.15], [-0.008, 11.208, 8.19], [1.635, 8.35, 10.088], [3.199, 5.643, 10.089], [-1.627, 8.402, 10.102], [1.614, 2.791, 10.102], [0.058, 5.632, 10.142], [-0.022, 11.197, 10.156], [1.634, 6.545, 10.728], [-1.615, 6.532, 10.746], [0.0, 3.737, 10.748], [-3.24, 9.34, 10.782], [3.216, 3.742, 10.782], [-0.004, 9.314, 10.786], [-1.832, 6.54, 12.91], [-0.091, 3.548, 12.917], [0.218, 8.892, 12.926], [2.961, 4.152, 12.922], [-3.364, 9.268, 12.992], [0.734, 6.041, 14.341], [-1.198, 10.517, 14.987], [-3.724, 6.206, 16.96], [-1.312, 2.117, 16.956], [-3.37, 9.284, 16.76], [-0.913, 5.11, 16.665], [-1.977, 7.346, 19.107], [0.534, 3.152, 19.075], [-1.588, 10.332, 19.367], [0.822, 6.187, 19.173]]}, "structure_relaxed_in_r2scan": {"lattice_angstrom": [[4.858, 2.805, 0.0], [-4.858, 8.415, 0.0], [-0.17, -1.012, 37.905]], "species": ["Bi", "Bi", "In", "In", "In", "Bi", "In", "Bi", "In", "Zn", "Zn", "O", "Zn", "O", "O", "O", "O", "O", "Zn", "Zn", "Zn", "Zn", "Zn", "Zn", "O", "O", "Zn", "O", "Zn", "O", "O", "O", "Zn", "Zn", "Zn", "Zn", "Zn", "Zn", "Zn", "O", "O", "O", "O", "O", "O", "Zn", "Zn", "Zn", "Zn", "Zn", "Zn", "O", "O", "O", "O", "O", "O", "Zn", "Zn", "Zn", "Zn", "Zn", "Zn", "O", "O", "O", "O", "O", "O", "Zn", "Zn", "Zn", "Zn", "Zn", "Zn", "O", "O", "O", "O", "O", "O", "Zn", "Zn", "Zn", "Zn", "Zn", "Zn", "O", "O", "O", "O", "O", "O", "Zn", "Zn", "Zn", "Zn", "Zn", "Zn", "O", "O", "O", "O", "O", "O", "Zn", "Zn", "Zn", "Zn", "Zn", "Zn", "O", "O", "O", "O", "O", "O", "In", "In", "In", "In", "In", "Bi", "Bi", "Bi", "Bi", "In", "In", "In", "In", "Bi", "Bi"], "cartesian_positions_angstrom": [[-3.609, 7.258, -16.306], [-1.257, 3.062, -16.385], [1.57, 1.97, -16.207], [-0.672, 6.042, -16.164], [-1.804, 8.304, -14.108], [0.669, 6.727, -13.332], [-1.026, 3.093, -13.469], [2.734, 2.856, -13.407], [0.675, 9.895, -13.088], [0.024, 5.642, -10.854], [1.66, 2.817, -10.849], [-0.063, 9.301, -10.073], [-1.542, 2.841, -10.802], [0.08, 3.791, -10.151], [1.68, 6.522, -10.097], [3.264, 3.785, -10.102], [-1.66, 6.483, -10.146], [1.57, 0.952, -10.115], [1.561, 8.36, -10.763], [-0.038, 11.194, -10.709], [-1.697, 8.369, -10.572], [0.022, 3.755, -8.169], [1.638, 6.529, -8.127], [3.238, 3.76, -8.127], [1.616, 8.402, -7.502], [-0.01, 11.215, -7.505], [-1.623, 6.508, -8.134], [-1.647, 8.392, -7.531], [1.595, 0.955, -8.11], [-1.586, 2.821, -7.507], [1.626, 2.817, -7.507], [0.007, 5.614, -7.514], [-0.007, 9.338, -8.076], [-3.236, 5.605, -5.518], [-1.626, 8.408, -5.535], [-1.608, 2.811, -5.528], [0.005, 5.61, -5.531], [-0.002, 0.002, -5.518], [1.622, 2.812, -5.524], [-0.005, 9.345, -4.918], [1.621, 0.937, -4.914], [1.625, 6.541, -4.91], [-1.617, 6.543, -4.912], [3.241, 3.745, -4.909], [0.007, 3.745, -4.906], [0.0, 9.35, -2.929], [1.619, 0.935, -2.929], [1.619, 6.545, -2.929], [-1.619, 6.545, -2.929], [3.239, 3.74, -2.929], [0.0, 3.74, -2.929], [-3.239, 5.61, -2.296], [-1.619, 8.415, -2.296], [-1.619, 2.805, -2.296], [0.0, 5.61, -2.296], [0.0, 0.0, -2.296], [1.619, 2.805, -2.296], [-3.239, 5.61, -0.316], [-1.619, 8.415, -0.316], [-1.619, 2.805, -0.316], [0.0, 5.61, -0.316], [0.0, 0.0, -0.316], [1.619, 2.805, -0.316], [0.0, 9.35, 0.316], [1.619, 0.935, 0.316], [1.619, 6.545, 0.316], [-1.619, 6.545, 0.316], [3.239, 3.74, 0.316], [0.0, 3.74, 0.316], [0.0, 9.35, 2.296], [1.619, 0.935, 2.296], [1.619, 6.545, 2.296], [-1.619, 6.545, 2.296], [3.239, 3.74, 2.296], [0.0, 3.74, 2.296], [-3.239, 5.61, 2.929], [-1.619, 8.415, 2.929], [-1.619, 2.805, 2.929], [0.0, 5.61, 2.929], [0.0, 0.0, 2.929], [1.619, 2.805, 2.929], [-3.24, 5.609, 4.909], [-1.622, 8.416, 4.908], [-1.618, 2.801, 4.909], [0.002, 5.609, 4.908], [0.003, -0.001, 4.903], [1.622, 2.798, 4.908], [-0.003, 9.352, 5.532], [1.616, 0.93, 5.547], [1.622, 6.544, 5.525], [-1.619, 6.547, 5.523], [3.242, 3.732, 5.532], [0.005, 3.735, 5.521], [-1.614, 6.542, 7.502], [0.008, 3.737, 7.498], [-0.006, 9.353, 7.507], [3.245, 3.726, 7.507], [-3.254, 9.335, 7.526], [1.624, 6.541, 7.507], [-3.242, 5.618, 8.108], [-1.607, 2.791, 8.107], [-0.001, 5.603, 8.107], [-1.621, 8.414, 8.138], [1.624, 2.796, 8.138], [-0.01, 11.208, 8.19], [1.636, 8.358, 10.082], [3.213, 5.645, 10.08], [-1.622, 8.403, 10.104], [1.62, 2.796, 10.103], [0.061, 5.634, 10.098], [-0.016, 11.201, 10.17], [1.634, 6.541, 10.686], [-1.602, 6.529, 10.7], [0.008, 3.747, 10.711], [-3.232, 9.346, 10.742], [3.221, 3.754, 10.788], [0.005, 9.314, 10.792], [-1.76, 6.362, 12.89], [-0.166, 3.681, 12.904], [0.218, 8.917, 12.945], [2.974, 4.152, 12.936], [-3.37, 9.236, 12.985], [0.912, 6.182, 14.485], [-1.149, 10.564, 15.04], [-3.723, 6.244, 16.838], [-1.298, 2.176, 16.892], [-3.337, 9.32, 16.745], [-0.858, 5.19, 16.664], [-2.086, 7.254, 19.189], [0.418, 3.119, 19.165], [-1.706, 10.264, 19.398], [0.72, 6.13, 19.338]]}}, {"contact_face": "(110)", "contact_strains_percent": [5.0, -5.8], "area_angstrom2": 36.3, "formula": "Bi9In11O36Zn35", "electron_barrier_eV": 0.63, "hole_barrier_eV": 1.87, "interface_energy_J_per_m2": 0.63, "rough_electron_barrier_at_the_opposite_face_eV": -0.11, "k_mesh": [6, 4, 1], "largest_force_eV_per_angstrom": 0.114, "relaxation_settled": true, "thickest_mixed_layer_angstrom": 0.0, "contact_atoms": 20, "contact_atoms_over_3.6_angstrom_from_the_semiconductors": 12, "structure_from_the_learned_potential": {"lattice_angstrom": [[4.858, 2.805, 0.0], [-3.239, 5.61, 0.0], [2.961, -1.093, 40.219]], "species": ["Bi", "Bi", "In", "In", "O", "O", "Zn", "Zn", "O", "O", "Zn", "O", "Zn", "O", "O", "Zn", "Zn", "O", "Zn", "Zn", "Zn", "Zn", "Zn", "O", "O", "O", "O", "Zn", "Zn", "Zn", "Zn", "O", "O", "O", "O", "Zn", "Zn", "Zn", "Zn", "O", "O", "O", "O", "Zn", "Zn", "Zn", "Zn", "O", "O", "O", "O", "Zn", "Zn", "Zn", "Zn", "O", "O", "O", "O", "Zn", "Zn", "Zn", "Zn", "O", "O", "O", "O", "Zn", "Zn", "Zn", "Zn", "O", "O", "O", "O", "In", "In", "In", "Bi", "Bi", "Bi", "In", "In", "Bi", "Bi", "In", "In", "Bi", "Bi", "In", "In"], "cartesian_positions_angstrom": [[0.667, 7.541, -13.342], [-1.402, 3.379, -13.445], [1.594, 3.808, -13.574], [0.014, 5.614, -11.183], [3.239, 3.774, -10.098], [-1.673, 6.556, -10.186], [3.26, 5.622, -10.748], [4.805, 2.799, -10.792], [1.65, 6.55, -10.067], [0.027, 3.761, -10.087], [1.639, 2.835, -10.717], [4.866, 2.817, -7.522], [1.616, 6.547, -8.087], [3.245, 5.622, -7.505], [1.623, 2.802, -7.537], [0.003, 3.764, -8.081], [-1.621, 6.544, -8.144], [-0.014, 5.631, -7.511], [3.245, 3.756, -8.088], [-1.618, 2.808, -5.506], [-0.005, 5.618, -5.512], [0.002, 0.005, -5.521], [1.62, 2.804, -5.528], [1.619, 6.55, -4.92], [1.617, 0.942, -4.918], [3.237, 3.741, -4.922], [0.006, 3.744, -4.922], [1.619, 6.545, -2.929], [1.619, 0.935, -2.929], [3.239, 3.74, -2.929], [0.0, 3.74, -2.929], [-1.619, 2.805, -2.296], [0.0, 5.61, -2.296], [0.0, 0.0, -2.296], [1.619, 2.805, -2.296], [-1.619, 2.805, -0.316], [0.0, 5.61, -0.316], [0.0, 0.0, -0.316], [1.619, 2.805, -0.316], [1.619, 6.545, 0.316], [1.619, 0.935, 0.316], [3.239, 3.74, 0.316], [0.0, 3.74, 0.316], [1.619, 6.545, 2.296], [1.619, 0.935, 2.296], [3.239, 3.74, 2.296], [0.0, 3.74, 2.296], [-1.619, 2.805, 2.929], [0.0, 5.61, 2.929], [0.0, 0.0, 2.929], [1.619, 2.805, 2.929], [-1.617, 2.801, 4.902], [0.001, 5.602, 4.902], [-0.0, -0.005, 4.899], [1.618, 2.802, 4.902], [1.62, 6.541, 5.538], [1.619, 0.93, 5.536], [3.24, 3.736, 5.538], [0.001, 3.736, 5.548], [-1.617, 6.536, 7.502], [3.242, 3.731, 7.505], [1.622, 6.536, 7.504], [0.0, 3.73, 7.521], [0.002, 5.61, 8.143], [1.628, 2.792, 8.143], [3.233, 5.597, 8.151], [-3.235, 5.602, 8.159], [0.005, 5.583, 10.109], [1.609, 2.799, 10.109], [-3.234, 5.596, 10.114], [3.25, 5.602, 10.122], [0.003, 3.729, 10.695], [-1.614, 6.533, 10.777], [1.619, 6.533, 10.785], [3.239, 3.724, 10.78], [-1.597, 6.534, 12.987], [1.616, 6.553, 13.004], [3.263, 3.705, 12.995], [0.03, 3.731, 13.262], [-0.422, 3.422, 16.264], [5.127, 2.846, 16.332], [0.696, 5.946, 17.643], [2.35, 3.261, 17.659], [3.209, 5.621, 19.732], [1.319, 0.779, 19.237], [2.44, 3.087, 21.204], [0.579, 6.034, 21.196], [4.659, 2.713, 23.488], [-0.208, 3.437, 22.595], [-0.404, 5.945, 24.564], [2.341, 4.5, 24.583]]}, "structure_relaxed_in_r2scan": {"lattice_angstrom": [[4.858, 2.805, 0.0], [-3.239, 5.61, 0.0], [3.235, -0.944, 40.335]], "species": ["Bi", "Bi", "In", "In", "O", "O", "Zn", "Zn", "O", "O", "Zn", "O", "Zn", "O", "O", "Zn", "Zn", "O", "Zn", "Zn", "Zn", "Zn", "Zn", "O", "O", "O", "O", "Zn", "Zn", "Zn", "Zn", "O", "O", "O", "O", "Zn", "Zn", "Zn", "Zn", "O", "O", "O", "O", "Zn", "Zn", "Zn", "Zn", "O", "O", "O", "O", "Zn", "Zn", "Zn", "Zn", "O", "O", "O", "O", "Zn", "Zn", "Zn", "Zn", "O", "O", "O", "O", "Zn", "Zn", "Zn", "Zn", "O", "O", "O", "O", "In", "In", "In", "Bi", "Bi", "Bi", "In", "In", "Bi", "Bi", "In", "In", "Bi", "Bi", "In", "In"], "cartesian_positions_angstrom": [[0.706, 7.521, -13.336], [-1.409, 3.399, -13.558], [1.629, 3.921, -13.519], [0.024, 5.594, -11.17], [3.25, 3.777, -10.102], [-1.662, 6.575, -10.199], [3.273, 5.615, -10.845], [4.815, 2.786, -10.789], [1.674, 6.532, -10.062], [0.032, 3.73, -10.093], [1.659, 2.854, -10.819], [4.873, 2.817, -7.52], [1.63, 6.54, -8.112], [3.254, 5.616, -7.483], [1.63, 2.802, -7.524], [0.005, 3.752, -8.123], [-1.616, 6.552, -8.188], [-0.013, 5.624, -7.514], [3.248, 3.758, -8.129], [-1.613, 2.808, -5.514], [-0.003, 5.617, -5.535], [0.006, 0.007, -5.543], [1.624, 2.804, -5.543], [1.62, 6.552, -4.908], [1.62, 0.94, -4.904], [3.242, 3.738, -4.907], [0.011, 3.747, -4.906], [1.619, 6.545, -2.929], [1.619, 0.935, -2.929], [3.239, 3.74, -2.929], [0.0, 3.74, -2.929], [-1.619, 2.805, -2.296], [0.0, 5.61, -2.296], [0.0, 0.0, -2.296], [1.619, 2.805, -2.296], [-1.619, 2.805, -0.316], [0.0, 5.61, -0.316], [0.0, 0.0, -0.316], [1.619, 2.805, -0.316], [1.619, 6.545, 0.316], [1.619, 0.935, 0.316], [3.239, 3.74, 0.316], [0.0, 3.74, 0.316], [1.619, 6.545, 2.296], [1.619, 0.935, 2.296], [3.239, 3.74, 2.296], [0.0, 3.74, 2.296], [-1.619, 2.805, 2.929], [0.0, 5.61, 2.929], [0.0, 0.0, 2.929], [1.619, 2.805, 2.929], [-1.604, 2.813, 4.911], [0.011, 5.609, 4.912], [0.01, 0.004, 4.904], [1.625, 2.812, 4.913], [1.631, 6.551, 5.518], [1.628, 0.939, 5.517], [3.251, 3.745, 5.518], [0.011, 3.745, 5.542], [-1.598, 6.556, 7.497], [3.263, 3.75, 7.498], [1.641, 6.558, 7.497], [0.02, 3.751, 7.54], [0.022, 5.638, 8.11], [1.655, 2.809, 8.107], [3.245, 5.612, 8.12], [-3.216, 5.622, 8.136], [0.038, 5.617, 10.098], [1.642, 2.836, 10.094], [-3.198, 5.634, 10.104], [3.284, 5.636, 10.11], [0.036, 3.762, 10.59], [-1.575, 6.572, 10.734], [1.653, 6.57, 10.767], [3.275, 3.756, 10.761], [-1.596, 6.572, 12.958], [1.656, 6.584, 12.977], [3.273, 3.758, 12.973], [-0.025, 3.744, 13.368], [-0.601, 3.276, 16.285], [4.849, 2.515, 16.353], [0.533, 5.726, 17.745], [2.205, 3.13, 17.76], [3.018, 5.362, 19.81], [1.182, 0.706, 19.135], [2.406, 2.99, 21.58], [0.399, 6.027, 21.06], [4.68, 2.632, 23.82], [-0.297, 3.586, 22.554], [-0.209, 5.866, 24.72], [2.646, 4.833, 24.593]]}}], "notes_on_the_results": {"notes": ["at electron barriers under 0.37 eV the Fermi level is inside r²SCAN's own conduction band, whose electrons may hold the barrier up", "the search could add or remove atoms at the chemical potentials given, as if from a reservoir, and the interface energy includes what that gained; had the two crystals been their only source, with pure elements left over, the same cells would give 0.93 J/m², or less if those elements reacted in turn"]}, "run_times": ["structure search with the learned potential PET-MAD, 2 runs (91 to 132 atoms): 488 to 621 s each on 16 vCPUs (AMD EPYC).", "r²SCAN relaxation in our DFT code, 2 runs (91 to 132 atoms): 103 to 141 s each on 16 vCPUs (Intel Xeon).", "r²SCAN single point in our DFT code (132 atoms): 744 s on 16 vCPUs (AMD EPYC).", "r²SCAN single point in our DFT code (91 atoms): 70 s on 16 vCPUs (AMD EPYC)."]}